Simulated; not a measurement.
{"material": "Si₀.₅₃₁₂₅Ge₀.₃₄₃₇₅Sn₀.₁₂₅/Si₀.₂₁₈₇₅Ge₀.₇₈₁₂₅ on Ge(110)", "family": "junctions of silicon, germanium and tin", "design": {"substrate": "Ge", "face": "110", "first": "Si0.53125Ge0.34375Sn0.125", "second": "Si0.21875Ge0.78125"}, "junction": "Si₀.₅₃₁₂₅Ge₀.₃₄₃₇₅Sn₀.₁₂₅/Si₀.₂₁₈₇₅Ge₀.₇₈₁₂₅ on Ge(110)", "substrate": "Ge", "face": "110", "method": "VASP. Each layer is strained to the substrate's lattice and relaxed in r²SCAN+rVV10. Its band edges are HSE06's, plus the shift that spin–orbit coupling gives the valence edge in r²SCAN. A superlattice of the two, relaxed in r²SCAN, lines them up. An alloy's conduction edge is the centre of its lowest unfolded valley. Its valence edge comes from the centre of its cell's three top levels, split again by the standard three-band formula, with its parents' calculated splitting under this strain and the cell's own strength of spin–orbit coupling.", "check_against_measurements": {"summary": "Against 19 measured junctions on (001), the barrier for holes missed by 0.10 eV on average, which passed narrowly. Most were measured by only one laboratory each, 17 have pure silicon as one side, and only three differ in tin, by up to 10%. The four barriers for electrons all join silicon to alloys with at most 35% germanium, so those in germanium-rich or tin alloys are unchecked, as are junctions of germanium with its tin alloys, the (110) face and the gaps.", "properties": {"barrier for holes": {"bar": "met", "least_change_taken_as_resolved": "0.2 eV"}, "barrier for electrons": {"bar": "missed, with only four measured junctions against the six needed, though those were 0.05 eV off on average", "least_change_taken_as_resolved": "0.2 eV"}}}, "limits": "The atoms are at rest and the interfaces abrupt. Each layer is taken as coherent and uniform, whether or not it could be grown so. This method's gaps are mostly too small, by up to about 0.3 eV in cubic III–V compounds, 0.5 in cubic II–VI ones and 0.9 in ZnO, so it can close a narrow gap that is really open. Against the centre of the top levels in cells of 256 atoms, in r²SCAN without spin–orbit coupling, an alloy's valence edge was mostly within 0.04 eV, but up to 0.12 too low in alloys of very unlike anions, whose highest, partly localised level lay up to 0.18 above it. The small cell also mixes the valleys, so the conduction edge can lie 0.3 eV above the cell's lowest level, and is then uncertain by about 0.1.", "definition": "A barrier is the step in energy that a carrier meets in passing from the first layer into the second, as the mean of the superlattice's two interfaces. For electrons it is the second layer's conduction edge less the first's, and for holes the first layer's valence edge less the second's.", "barriers_eV": {"HSE06": {"electrons": 0.138, "holes": -0.117}, "HSE06 with spin–orbit coupling": {"electrons": 0.138, "holes": -0.092}}, "alignment_as_calculated": "of type II, with electrons in the first layer and holes in the second, whose edges lie 0.69 eV apart, though its smaller barrier is near enough to zero for the method's error to change the type", "first_layer": {"material": "Si0.53125Ge0.34375Sn0.125", "cell": "one special quasirandom structure of 32 atoms", "unstrained_a_by_Vegards_law_A": 5.644, "mean_strain_in_plane_percent": 0.11, "strain_along_growth_axis_percent": -0.16, "mean_tensile_stress_in_plane_GPa": 0.5, "mean_bond_lengths_A": {"Ge–Ge": 2.459, "Ge–Sn": 2.582, "Si–Ge": 2.421, "Si–Si": 2.376, "Si–Sn": 2.543, "Sn–Sn": 2.702}, "band_gap_eV": {"HSE06": 0.865, "HSE06 with spin–orbit coupling": 0.786}, "HSE06_valleys_above_conduction_edge_eV": {"Δ": [0.09, 0.1, 0.0], "X": [0.17, 0.18, 0.05], "L": [0.36, 0.33, 0.36, 0.38], "Γ": [1.1]}, "splitting_of_top_two_valence_bands_from_its_parents_under_this_strain_eV": 0.009, "small_cells_own_highest_level_above_the_valence_edge_eV": 0.049, "structure_before_relaxing": {"cell_A": [[7.99, 0.0, 0.0], [0.0, 11.3, 0.0], [0.0, 0.0, 7.977]], "symbols": ["Ge", "Ge", "Ge", "Si", "Sn", "Ge", "Sn", "Si", "Si", "Ge", "Si", "Ge", "Si", "Ge", "Sn", "Si", "Ge", "Si", "Si", "Ge", "Ge", "Si", "Ge", "Si", "Si", "Si", "Si", "Si", "Si", "Si", "Si", "Sn"], "positions_A": [[0.0, 0.0, 0.997], [0.0, 1.412, 2.991], [1.998, 2.825, 2.991], [1.998, 4.238, 0.997], [0.0, 0.0, 4.985], [0.0, 1.412, 6.98], [1.998, 2.825, 6.98], [1.998, 4.238, 4.985], [0.0, 5.65, 0.997], [0.0, 7.062, 2.991], [1.998, 8.475, 2.991], [1.998, 9.888, 0.997], [0.0, 5.65, 4.985], [0.0, 7.062, 6.98], [1.998, 8.475, 6.98], [1.998, 9.888, 4.985], [3.995, 0.0, 0.997], [3.995, 1.412, 2.991], [5.993, 2.825, 2.991], [5.993, 4.238, 0.997], [3.995, 0.0, 4.985], [3.995, 1.412, 6.98], [5.993, 2.825, 6.98], [5.993, 4.238, 4.985], [3.995, 5.65, 0.997], [3.995, 7.062, 2.991], [5.993, 8.475, 2.991], [5.993, 9.888, 0.997], [3.995, 5.65, 4.985], [3.995, 7.062, 6.98], [5.993, 8.475, 6.98], [5.993, 9.888, 4.985]]}, "structure_after_relaxing": {"cell_A": [[7.99, 0.0, 0.0], [0.0, 11.3, 0.0], [0.0, 0.0, 7.969]], "symbols": ["Ge", "Ge", "Ge", "Si", "Sn", "Ge", "Sn", "Si", "Si", "Ge", "Si", "Ge", "Si", "Ge", "Sn", "Si", "Ge", "Si", "Si", "Ge", "Ge", "Si", "Ge", "Si", "Si", "Si", "Si", "Si", "Si", "Si", "Si", "Sn"], "positions_A": [[-0.072, -0.033, 1.05], [-0.036, 1.574, 2.896], [2.042, 2.919, 2.954], [2.018, 4.388, 1.085], [0.073, 0.034, 4.943], [-0.083, 1.434, 7.081], [2.032, 2.906, 7.004], [2.008, 4.366, 4.892], [0.006, 5.616, 1.035], [0.008, 7.06, 2.976], [2.055, 8.444, 2.99], [2.011, 9.945, 1.109], [-0.038, 5.615, 4.941], [-0.089, 6.929, 6.986], [2.041, 8.441, 6.956], [2.121, 9.875, 4.848], [4.061, 0.018, 1.03], [4.028, 1.495, 2.97], [5.948, 2.878, 3.0], [5.956, 4.268, 1.042], [3.944, 0.096, 4.934], [4.061, 1.363, 6.979], [5.94, 2.863, 6.958], [5.976, 4.247, 4.933], [3.979, 5.664, 1.031], [4.0, 7.036, 2.956], [5.954, 8.344, 2.864], [5.971, 9.798, 1.021], [4.031, 5.663, 4.943], [4.088, 6.909, 7.002], [5.951, 8.326, 7.113], [5.897, 9.72, 4.981]]}}, "second_layer": {"material": "Si0.21875Ge0.78125", "cell": "one special quasirandom structure of 32 atoms", "unstrained_a_by_Vegards_law_A": 5.602, "mean_strain_in_plane_percent": 0.86, "strain_along_growth_axis_percent": -0.48, "mean_tensile_stress_in_plane_GPa": 1.7, "mean_bond_lengths_A": {"Ge–Ge": 2.453, "Si–Ge": 2.413, "Si–Si": 2.379}, "band_gap_eV": {"HSE06": 0.886, "HSE06 with spin–orbit coupling": 0.832}, "HSE06_valleys_above_conduction_edge_eV": {"L": [0.01, 0.0, 0.14, 0.12], "Δ": [0.08, 0.08, 0.11], "X": [0.21, 0.21, 0.18], "Γ": [0.48]}, "splitting_of_top_two_valence_bands_from_its_parents_under_this_strain_eV": 0.076, "small_cells_own_highest_level_above_the_valence_edge_eV": 0.013, "structure_before_relaxing": {"cell_A": [[7.99, 0.0, 0.0], [0.0, 11.3, 0.0], [0.0, 0.0, 7.882]], "symbols": ["Ge", "Si", "Ge", "Si", "Si", "Si", "Ge", "Ge", "Ge", "Si", "Ge", "Si", "Ge", "Ge", "Ge", "Ge", "Ge", "Ge", "Si", "Ge", "Ge", "Ge", "Ge", "Ge", "Ge", "Ge", "Ge", "Ge", "Ge", "Ge", "Ge", "Ge"], "positions_A": [[0.0, 0.0, 0.985], [0.0, 1.412, 2.956], [1.998, 2.825, 2.956], [1.998, 4.238, 0.985], [0.0, 0.0, 4.926], [0.0, 1.412, 6.897], [1.998, 2.825, 6.897], [1.998, 4.238, 4.926], [0.0, 5.65, 0.985], [0.0, 7.062, 2.956], [1.998, 8.475, 2.956], [1.998, 9.888, 0.985], [0.0, 5.65, 4.926], [0.0, 7.062, 6.897], [1.998, 8.475, 6.897], [1.998, 9.888, 4.926], [3.995, 0.0, 0.985], [3.995, 1.412, 2.956], [5.993, 2.825, 2.956], [5.993, 4.238, 0.985], [3.995, 0.0, 4.926], [3.995, 1.412, 6.897], [5.993, 2.825, 6.897], [5.993, 4.238, 4.926], [3.995, 5.65, 0.985], [3.995, 7.062, 2.956], [5.993, 8.475, 2.956], [5.993, 9.888, 0.985], [3.995, 5.65, 4.926], [3.995, 7.062, 6.897], [5.993, 8.475, 6.897], [5.993, 9.888, 4.926]]}, "structure_after_relaxing": {"cell_A": [[7.99, 0.0, 0.0], [0.0, 11.3, 0.0], [0.0, 0.0, 7.885]], "symbols": ["Ge", "Si", "Ge", "Si", "Si", "Si", "Ge", "Ge", "Ge", "Si", "Ge", "Si", "Ge", "Ge", "Ge", "Ge", "Ge", "Ge", "Si", "Ge", "Ge", "Ge", "Ge", "Ge", "Ge", "Ge", "Ge", "Ge", "Ge", "Ge", "Ge", "Ge"], "positions_A": [[0.023, 0.024, 0.989], [-0.018, 1.417, 2.974], [1.966, 2.814, 2.935], [1.982, 4.228, 0.991], [0.0, 0.052, 4.924], [0.007, 1.396, 6.882], [1.96, 2.82, 6.922], [1.985, 4.237, 4.924], [0.025, 5.638, 1.017], [0.008, 7.068, 2.947], [1.961, 8.484, 2.934], [1.984, 9.904, 0.995], [0.001, 5.669, 4.896], [0.005, 7.062, 6.907], [1.989, 8.507, 6.922], [1.958, 9.93, 4.92], [3.971, -0.028, 0.995], [4.015, 1.44, 2.949], [6.025, 2.788, 2.955], [6.01, 4.207, 1.016], [3.995, 0.002, 4.92], [3.986, 1.417, 6.908], [6.028, 2.791, 6.9], [6.007, 4.213, 4.897], [3.972, 5.603, 0.99], [3.986, 7.072, 2.952], [6.027, 8.453, 2.956], [6.005, 9.898, 0.99], [3.996, 5.632, 4.924], [3.99, 7.067, 6.903], [6.001, 8.476, 6.899], [6.032, 9.921, 4.924]]}}, "superlattice_before_relaxing": {"cell_A": [[7.99, 0.0, 0.0], [0.0, 11.3, 0.0], [0.0, 0.0, 31.708]], "symbols": ["Ge", "Ge", "Ge", "Si", "Sn", "Ge", "Sn", "Si", "Si", "Ge", "Si", "Ge", "Si", "Ge", "Sn", "Si", "Ge", "Si", "Si", "Ge", "Ge", "Si", "Ge", "Si", "Si", "Si", "Si", "Si", "Si", "Si", "Si", "Sn", "Ge", "Ge", "Ge", "Si", "Sn", "Ge", "Sn", "Si", "Si", "Ge", "Si", "Ge", "Si", "Ge", "Sn", "Si", "Ge", "Si", "Si", "Ge", "Ge", "Si", "Ge", "Si", "Si", "Si", "Si", "Si", "Si", "Si", "Si", "Sn", "Ge", "Si", "Ge", "Si", "Si", "Si", "Ge", "Ge", "Ge", "Si", "Ge", "Si", "Ge", "Ge", "Ge", "Ge", "Ge", "Ge", "Si", "Ge", "Ge", "Ge", "Ge", "Ge", "Ge", "Ge", "Ge", "Ge", "Ge", "Ge", "Ge", "Ge", "Ge", "Si", "Ge", "Si", "Si", "Si", "Ge", "Ge", "Ge", "Si", "Ge", "Si", "Ge", "Ge", "Ge", "Ge", "Ge", "Ge", "Si", "Ge", "Ge", "Ge", "Ge", "Ge", "Ge", "Ge", "Ge", "Ge", "Ge", "Ge", "Ge", "Ge"], "positions_A": [[7.919, 11.267, 1.05], [7.955, 1.574, 2.896], [2.042, 2.919, 2.954], [2.018, 4.388, 1.085], [0.073, 0.034, 4.943], [7.908, 1.434, 7.081], [2.032, 2.906, 7.004], [2.008, 4.366, 4.892], [0.006, 5.616, 1.035], [0.008, 7.06, 2.976], [2.055, 8.444, 2.99], [2.011, 9.945, 1.109], [7.953, 5.615, 4.941], [7.902, 6.929, 6.986], [2.041, 8.441, 6.956], [2.121, 9.875, 4.848], [4.061, 0.018, 1.03], [4.028, 1.495, 2.97], [5.948, 2.878, 3.0], [5.956, 4.268, 1.042], [3.944, 0.096, 4.934], [4.061, 1.363, 6.979], [5.94, 2.863, 6.958], [5.976, 4.247, 4.933], [3.979, 5.664, 1.031], [4.0, 7.036, 2.956], [5.954, 8.344, 2.864], [5.971, 9.798, 1.021], [4.031, 5.663, 4.943], [4.088, 6.909, 7.002], [5.951, 8.326, 7.113], [5.897, 9.72, 4.981], [7.919, 11.267, 9.019], [7.955, 1.574, 10.865], [2.042, 2.919, 10.923], [2.018, 4.388, 9.054], [0.073, 0.034, 12.913], [7.908, 1.434, 15.051], [2.032, 2.906, 14.973], [2.008, 4.366, 12.861], [0.006, 5.616, 9.004], [0.008, 7.06, 10.945], [2.055, 8.444, 10.959], [2.011, 9.945, 9.078], [7.953, 5.615, 12.911], [7.902, 6.929, 14.956], [2.041, 8.441, 14.925], [2.121, 9.875, 12.817], [4.061, 0.018, 9.0], [4.028, 1.495, 10.94], [5.948, 2.878, 10.969], [5.956, 4.268, 9.012], [3.944, 0.096, 12.903], [4.061, 1.363, 14.949], [5.94, 2.863, 14.927], [5.976, 4.247, 12.902], [3.979, 5.664, 9.0], [4.0, 7.036, 10.925], [5.954, 8.344, 10.833], [5.971, 9.798, 8.99], [4.031, 5.663, 12.912], [4.088, 6.909, 14.971], [5.951, 8.326, 15.083], [5.897, 9.72, 12.95], [0.023, 0.024, 16.928], [7.972, 1.417, 18.912], [1.966, 2.814, 18.873], [1.982, 4.228, 16.929], [0.0, 0.052, 20.862], [0.007, 1.396, 22.82], [1.96, 2.82, 22.86], [1.985, 4.237, 20.862], [0.025, 5.638, 16.955], [0.008, 7.068, 18.886], [1.961, 8.484, 18.873], [1.984, 9.904, 16.933], [0.001, 5.669, 20.835], [0.005, 7.062, 22.846], [1.989, 8.507, 22.86], [1.958, 9.93, 20.858], [3.971, 11.272, 16.934], [4.015, 1.44, 18.888], [6.025, 2.788, 18.894], [6.01, 4.207, 16.954], [3.995, 0.002, 20.858], [3.986, 1.417, 22.846], [6.028, 2.791, 22.838], [6.007, 4.213, 20.835], [3.972, 5.603, 16.928], [3.986, 7.072, 18.891], [6.027, 8.453, 18.894], [6.005, 9.898, 16.928], [3.996, 5.632, 20.862], [3.99, 7.067, 22.842], [6.001, 8.476, 22.838], [6.032, 9.921, 20.862], [0.023, 0.024, 24.812], [7.972, 1.417, 26.797], [1.966, 2.814, 26.758], [1.982, 4.228, 24.814], [0.0, 0.052, 28.747], [0.007, 1.396, 30.705], [1.96, 2.82, 30.745], [1.985, 4.237, 28.747], [0.025, 5.638, 24.84], [0.008, 7.068, 26.771], [1.961, 8.484, 26.758], [1.984, 9.904, 24.818], [0.001, 5.669, 28.719], [0.005, 7.062, 30.731], [1.989, 8.507, 30.745], [1.958, 9.93, 28.743], [3.971, 11.272, 24.818], [4.015, 1.44, 26.772], [6.025, 2.788, 26.778], [6.01, 4.207, 24.839], [3.995, 0.002, 28.743], [3.986, 1.417, 30.731], [6.028, 2.791, 30.723], [6.007, 4.213, 28.72], [3.972, 5.603, 24.813], [3.986, 7.072, 26.776], [6.027, 8.453, 26.779], [6.005, 9.898, 24.813], [3.996, 5.632, 28.747], [3.99, 7.067, 30.726], [6.001, 8.476, 30.723], [6.032, 9.921, 28.747]]}, "superlattice_after_relaxing": {"cell_A": [[7.99, 0.0, 0.0], [0.0, 11.3, 0.0], [0.0, 0.0, 31.708]], "symbols": ["Ge", "Ge", "Ge", "Si", "Sn", "Ge", "Sn", "Si", "Si", "Ge", "Si", "Ge", "Si", "Ge", "Sn", "Si", "Ge", "Si", "Si", "Ge", "Ge", "Si", "Ge", "Si", "Si", "Si", "Si", "Si", "Si", "Si", "Si", "Sn", "Ge", "Ge", "Ge", "Si", "Sn", "Ge", "Sn", "Si", "Si", "Ge", "Si", "Ge", "Si", "Ge", "Sn", "Si", "Ge", "Si", "Si", "Ge", "Ge", "Si", "Ge", "Si", "Si", "Si", "Si", "Si", "Si", "Si", "Si", "Sn", "Ge", "Si", "Ge", "Si", "Si", "Si", "Ge", "Ge", "Ge", "Si", "Ge", "Si", "Ge", "Ge", "Ge", "Ge", "Ge", "Ge", "Si", "Ge", "Ge", "Ge", "Ge", "Ge", "Ge", "Ge", "Ge", "Ge", "Ge", "Ge", "Ge", "Ge", "Ge", "Si", "Ge", "Si", "Si", "Si", "Ge", "Ge", "Ge", "Si", "Ge", "Si", "Ge", "Ge", "Ge", "Ge", "Ge", "Ge", "Si", "Ge", "Ge", "Ge", "Ge", "Ge", "Ge", "Ge", "Ge", "Ge", "Ge", "Ge", "Ge", "Ge"], "positions_A": [[7.965, 11.301, 0.97], [7.971, 1.596, 2.838], [2.048, 2.944, 2.917], [2.007, 4.298, 0.95], [0.068, 0.029, 4.878], [7.909, 1.419, 7.038], [2.034, 2.896, 6.961], [2.013, 4.38, 4.859], [0.04, 5.63, 1.021], [0.023, 7.044, 2.975], [2.058, 8.426, 2.967], [2.007, 9.886, 1.054], [7.951, 5.612, 4.935], [7.902, 6.929, 6.968], [2.042, 8.442, 6.921], [2.127, 9.878, 4.81], [4.027, 0.011, 1.088], [4.017, 1.509, 2.984], [5.95, 2.893, 2.974], [5.982, 4.305, 1.026], [3.954, 0.094, 4.927], [4.065, 1.355, 6.966], [5.943, 2.853, 6.936], [5.98, 4.239, 4.919], [3.955, 5.651, 0.997], [3.992, 7.006, 2.936], [5.958, 8.324, 2.808], [5.989, 9.888, 1.043], [4.041, 5.663, 4.932], [4.091, 6.91, 6.98], [5.953, 8.326, 7.084], [5.897, 9.699, 4.935], [7.922, 11.262, 8.992], [7.953, 1.557, 10.858], [2.041, 2.905, 10.894], [2.018, 4.374, 9.02], [0.077, 0.018, 12.922], [7.924, 1.447, 15.056], [2.036, 2.93, 14.952], [2.011, 4.363, 12.821], [0.01, 5.609, 8.975], [0.007, 7.053, 10.909], [2.055, 8.434, 10.931], [2.013, 9.937, 9.052], [7.956, 5.601, 12.863], [7.911, 6.926, 14.886], [2.042, 8.448, 14.92], [2.126, 9.861, 12.793], [4.063, 0.01, 8.977], [4.03, 1.488, 10.906], [5.949, 2.87, 10.942], [5.962, 4.261, 8.985], [3.939, 0.091, 12.861], [4.044, 1.36, 14.897], [5.939, 2.839, 14.883], [5.974, 4.24, 12.87], [3.98, 5.655, 8.97], [4.002, 7.032, 10.887], [5.955, 8.342, 10.798], [5.974, 9.796, 8.959], [4.029, 5.657, 12.864], [4.074, 6.884, 14.922], [5.947, 8.276, 15.026], [5.89, 9.713, 12.921], [-0.027, -0.013, 17.01], [7.951, 1.399, 18.969], [1.96, 2.79, 18.912], [1.992, 4.318, 17.074], [0.0, 0.06, 20.92], [0.006, 1.407, 22.862], [1.958, 2.829, 22.905], [1.98, 4.221, 20.896], [-0.013, 5.627, 16.969], [-0.009, 7.086, 18.887], [1.958, 8.502, 18.897], [1.989, 9.964, 16.99], [0.006, 5.674, 20.838], [0.004, 7.06, 22.864], [1.987, 8.508, 22.892], [1.949, 9.928, 20.894], [4.008, 11.282, 16.88], [4.027, 1.427, 18.875], [6.021, 2.778, 18.918], [5.982, 4.172, 16.966], [3.985, 0.004, 20.867], [3.983, 1.425, 22.861], [6.026, 2.803, 22.857], [6.004, 4.224, 20.846], [3.994, 5.617, 16.965], [3.995, 7.106, 18.911], [6.024, 8.476, 18.947], [5.987, 9.8, 16.906], [3.984, 5.633, 20.868], [3.985, 7.064, 22.86], [5.998, 8.475, 22.866], [6.031, 9.941, 20.906], [0.021, 0.027, 24.839], [7.973, 1.427, 26.811], [1.966, 2.825, 26.789], [1.982, 4.237, 24.85], [-0.004, 0.067, 28.75], [-0.006, 1.39, 30.708], [1.962, 2.807, 30.773], [1.982, 4.239, 28.784], [0.024, 5.644, 24.87], [0.01, 7.073, 26.806], [1.961, 8.494, 26.785], [1.983, 9.909, 24.844], [-0.003, 5.682, 28.764], [-0.006, 7.065, 30.797], [1.99, 8.497, 30.748], [1.953, 9.941, 28.767], [3.97, 11.279, 24.842], [4.014, 1.445, 26.806], [6.024, 2.793, 26.803], [6.007, 4.214, 24.864], [3.999, 0.007, 28.785], [4.004, 1.421, 30.782], [6.031, 2.818, 30.765], [6.01, 4.217, 28.745], [3.97, 5.612, 24.844], [3.983, 7.076, 26.815], [6.027, 8.455, 26.814], [6.003, 9.898, 24.844], [4.0, 5.637, 28.794], [4.004, 7.086, 30.776], [6.002, 8.523, 30.782], [6.038, 9.928, 28.776]]}, "run_times": ["r²SCAN+rVV10 relaxation of a strained layer in VASP, 2 runs (32 atoms): 1,587 to 1,634 s each on 16 vCPUs (AMD EPYC, Intel Xeon).", "r²SCAN and HSE06 levels of a strained layer in VASP, 2 runs (32 atoms): 1,457 to 1,906 s each on 16 vCPUs (AMD EPYC).", "r²SCAN levels of a strained layer, without and with spin–orbit coupling, in VASP, 2 runs (32 atoms): 445 to 992 s each on 16 vCPUs (AMD EPYC).", "r²SCAN relaxation of the superlattice in VASP (128 atoms): 2,602 s on 60 vCPUs (AMD EPYC)."]}